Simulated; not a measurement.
{"formula": "Ag2CuPTe4", "space_group": "I-4", "property": "dielectric response", "method": {"name": "r²SCAN perturbation theory for the field, and r²SCAN+rVV10 finite displacements for the vibrations, at 0 K", "program": "dft", "known_error": "In our tests against measurements, in r²SCAN, electronic permittivities were typically 5% off (81 crystals)."}, "notes": ["HSE06, or a U, can also open a gap in a crystal that is really a metal, and an insulator's response then doesn't apply to it.", "The remaining notes are on the crystal's structure and ground state.", "The ground state's two gaps alone don't show whether spin–orbit coupling has inverted the bands.", "r²SCAN+rVV10 puts Cu's and Ag's filled d levels too high, so such a compound's gap is typically 0.6 to 1.1 eV too narrow, and can close."], "values": {"static_permittivity": null, "electronic_permittivity": null, "ionic_permittivity": null, "refractive_index": null, "principal_refractive_indices": null, "birefringence": null, "reflectance_below_the_gap": null, "electronic_polarisability_Å3_per_formula_unit": null, "static_permittivity_tensor": null, "electronic_permittivity_tensor": null, "born_charges_e": null, "infrared_active_frequencies_cm-1": null, "permittivity_that_each_adds": null, "other_optical_frequencies_cm-1": null, "highest_polar_longitudinal_frequency_cm-1": null}, "structure": {"cell": {"a": 6.273, "c": 11.466}, "sites": [["Ag", "2a", 0, 0, 0], ["Ag", "2c", 0, 0.5, 0.25], ["Cu", "2b", 0, 0, 0.5], ["P", "2d", 0, 0.5, 0.75], ["Te", "8g", 0.2169, 0.2558, 0.6222]], "relaxed_in": "r²SCAN+rVV10", "starting_structure": "a calculated one from the Alexandria database"}, "ground_state": {"method": "r²SCAN+rVV10", "program": "dft", "energy_above_hull_meV_per_atom": 88, "magnetic_order": "none"}, "notes_on_the_results": {"notes": ["No permittivity is given. In r²SCAN+rVV10 the crystal has no gap, so it screens a steady field completely.", "The crystal has no gap in r²SCAN+rVV10, and a separate run found one of 0.48 eV in HSE06. Band gap in HSE06, with spin–orbit coupling: 0.34 eV, against 0.48 eV without it. With it the least direct gap is 0.35 eV."]}}